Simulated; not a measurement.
{"formula": "Pd3Pt3Sn2", "space_group": "Pmmm", "property": "plasma frequency and Fermi velocity", "method": {"name": "r²SCAN", "program": "The DFT code and BoltzTraP2 26.3.1", "known_error": "In our tests on 28 metals, its plasma frequencies missed the measured ones by 13% in the median and were mostly too high, most of all in the magnets Fe and FeSn, at 1.7 and 2.6 times the measured."}, "notes": ["BoltzTraP2 interpolated the bands from 1836 irreducible k-points. The sums over the Fermi surface are at 300 K, without spin–orbit coupling. The plasma frequency is Drude's, unscreened. All electrons are taken to have one mean free path λ, which isn't calculated. Correlations that make electrons heavier are left out."], "structure": {"cell": {"a": 4.006, "b": 4.027, "c": 8.004}, "sites": [["Pd", "1a", 0, 0, 0], ["Pd", "2s", 0.5, 0, 0.2498], ["Pt", "1c", 0, 0, 0.5], ["Pt", "1f", 0.5, 0.5, 0], ["Pt", "1h", 0.5, 0.5, 0.5], ["Sn", "2r", 0, 0.5, 0.2483]], "relaxed_in": "r²SCAN", "starting_structure": "a calculated one from the Materials Project"}, "values": {"plasma_frequency_eV": 2.1, "rms_fermi_velocity_1e5_m_per_s": 3.45, "resistivity_times_mean_free_path_1e-16_ohm_m2": 42.0, "lowest_plasma_frequency_eV": 1.86, "highest_plasma_frequency_eV": 2.29, "resistivity_times_mean_free_path_along_best_axis_1e-16_ohm_m2": 33.2, "resistivity_times_mean_free_path_along_worst_axis_1e-16_ohm_m2": 57.3}, "ground_state": {"method": "r²SCAN", "program": "dft", "energy_above_hull_meV_per_atom": 0, "magnetic_order": "none"}, "notes_on_the_results": {"notes": ["The plasma frequency is 2.29 eV along b, 2.13 along a and 1.86 along c, with a root mean square of 2.10. On their own k-mesh, these sums have 0.23 states per eV and atom at the Fermi level.", "The resistivity times λ is 33.2 × 10⁻¹⁶ Ω m² along b, 41.8 along a and 57.3 along c, with a harmonic mean of 42.0."]}, "run_times": {"this_property": ["r²SCAN single point with band energies (8 atoms, 392 k-points, bands at 107 k-points): 21 s on 4 vCPUs (AMD EPYC).", "r²SCAN single point with band energies, 7 runs (8 atoms, 392 k-points): from 11 s (bands at 272 k-points) to 32 s (bands at 918 k-points) on 16 vCPUs (AMD EPYC), summing to 2.1 min.", "BoltzTraP2, band interpolation and Boltzmann transport, 4 runs (8 atoms, 5 bands): from 5 s (107 irreducible k-points) to 23 s (1,836 irreducible k-points) on 4 vCPUs (AMD EPYC), summing to 41 s.", "Together these used 38 vCPU-minutes."]}}